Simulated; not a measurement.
{"formula": "Sr3RuN3", "space_group": "P6_3/m", "property": "magnetic ground state among collinear orders", "method": {"name": "r²SCAN", "program": "dft", "known_error": "On metals with no moment on V to Ni or in an f shell in our tests, it told rightly whether a magnet has a net moment or is an antiferromagnet in 4 of 7, gave moments to 7 of 18 that have no magnetic order, and made weak magnets' moments several times too large. Its competing phases and elements may have used one too. Put on one zero, their energies agreed within 0.13 meV per atom in nine of ten, but about one magnetic run in fifty ended in another state."}, "notes": ["The moments are spins alone, and a site's is that within a sphere whose radius is about 0.4 of its atom's shortest bond.", "r²SCAN can give a metal moments that are too large, or that the real one lacks, and can choose the wrong order."], "caution": "Some of these results are doubtful; see the notes after them.", "values": {"magnetic_order": "antiferromagnetic", "kind_of_order_is_decided_in_this_method": true, "net_moment_μB_per_formula_unit": 0.0, "site_moments_μB": {"Ru": [0.69, -0.69], "N": [0.18, -0.18]}, "list_of_orders": [{"order": "the ground state's order (spins opposed in half of the Ru–Ru pairs at 5.21 Å)", "energy_meV_per_magnetic_atom": -24}, {"order": "spins opposed in all of the Ru–Ru pairs at 5.21 Å", "energy_meV_per_magnetic_atom": -22}, {"order": "spins opposed in 1/3 of the Ru–Ru pairs at 5.21 Å", "energy_meV_per_magnetic_atom": -6.9}, {"order": "spins opposed in 2/3 of the Ru–Ru pairs at 5.21 Å", "energy_meV_per_magnetic_atom": -1.4}, {"order": "parallel spins", "energy_meV_per_magnetic_atom": 0}]}, "structure": {"cell": {"a": 7.787, "c": 5.266}, "sites": [["Sr", "6h", 0.357, 0.0916, 0.25], ["Ru", "2c", "1/3", "2/3", 0.25], ["N", "6h", 0.1092, 0.6908, 0.25]], "relaxed_in": "r²SCAN", "starting_structure": "a calculated one from the Materials Project"}, "ground_state": {"method": "r²SCAN", "program": "dft", "energy_above_hull_meV_per_atom": 0}, "notes_on_the_results": {"notes": ["By their coarse meshes of k-points, the list's energies can be several meV off.", "Spins are opposed in half of the Ru–Ru pairs at 5.21 Å and in all at 5.27 Å. The spins form (001) layers 2.6 Å apart, two up and two down.", "This is the lowest state found from six collinear starts. The list's distances and energies, per Ru, are from rougher runs with fewer k-points, on the structure to which parallel spins first relaxed. With the two compared states relaxed and with the full k-points, this state lies 7.3 meV per Ru below parallel spins. The list leaves out the state without moments, which lies at +311.", "Parallel spins gain 18.3 meV per Ru by a distortion that changes the crystal's symmetry, to which an opposed order led, and the comparison allows for that.", "The ground state's bands, in r²SCAN, touch or overlap only slightly, and that functional can close a real gap.", "The ground state leaves out spin–orbit coupling, which is strong on Ru, and can change or remove the moments, and with them the order and any gap."]}}